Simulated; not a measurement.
{"stack_from_the_bottom_up": "Cu(111) | Ir(111), in a second orientation", "subject": "The electrical resistance and the adhesion of a clean, sharp join of two conductors, as at the floor of a via in a chip's wiring.", "series": ["Sharp joins of Cu and Ir (what changes is their faces or their orientation, and with those the strains of the match)"], "method": {"structure": "Plane-wave PAW r²SCAN in our DFT code, at 0 K, with a smooth cutoff centred on 570 eV and no spin–orbit coupling. The slab has 145 atoms and 86 Å², with vacuum beyond it and a dipole correction. Its crystals share one plane lattice, at which each bulk was relaxed along the normal. Each lead's outer planes keep that bulk's spacing, and the upper ones move as one block. The rest was relaxed with 12 k-points in the plane and 0.2 eV of Gaussian smearing, without spin.", "search": "The learned potentials PET-MAD-XS and PET-MAD proposed forms, in 360 relaxations and short anneals. Those varied each crystal's translation and twin, and the number of each lead's atoms at its face (by whole formula units), which come from or go to its bulk. 2 of 2 independent searches ended within 0.01 J/m² of PET-MAD's lowest. r²SCAN relaxed 6 forms, and the lowest that kept both leads' crystals whole is given. The faces, their terminations and orientation, and the repeat were chosen, and not searched. The interfaces were kept sharp, so mixing and reaction weren't tried.", "resistance": "Landauer transmission at zero bias between two semi-infinite perfect crystals, from plane-wave PAW DFT in our DFT code, in r²SCAN, PBEsol, LAK (the meta-GGA of Lebeda, Aschebrock and Kümmel) and PBEsol+SOC (with spin–orbit coupling), all on one structure. The junction's potential comes from a slab of 290 atoms, with about 15 Å or more of each crystal, k-points that span 38 Å or more, a Gaussian smearing of 0.1 eV and no search for lower electronic states. Each crystal's potential comes from a bulk run of its own. The plane waves fade out smoothly around 570 eV in r²SCAN, 360 eV in PBEsol, 570 eV in LAK and 360 eV in PBEsol+SOC. The conductance per area, G, is averaged over the electrons' energies at 300 K, with the atoms at rest, and is summed over 74 inequivalent k-points in r²SCAN, on a fixed mesh of 12×12. With G₁ and G₂ the perfect crystals' ballistic conductances, the specific resistance is 1/G − (1/G₁ + 1/G₂)/2, a formula that takes the arriving electrons' directions to be randomised. 1 fΩ m² is 10⁻¹⁵ Ω m².", "adhesion": "The work of adhesion parts two materials. A bare lead is left with a perfect, pure face, for which any atoms come from or go to its bulk. Each half keeps the stack's plane lattice, and was shaken and relaxed by r²SCAN, with no search for reconstructions. The energies are single points with 22 k-points and 0.15 eV of smearing, extrapolated to none, each with a search for lower electronic states, which tries other magnetic orders in r²SCAN only. PBEsol and RPBE use r²SCAN's structures, scaled evenly to their own mean volume of the two leads."}, "checks_and_errors": {"resistance": "This method missed its lab check. On sharp joins of 27 pairs of elemental metals, the main method differed from the resistances measured in cold, mostly sputtered multilayers by a factor of 1.8 on average, with 16 too high, and several off by over threefold. A magnet counted by a quarter of the sum of its two spins' resistances. Without the 4 pairs that mix most in those samples the mean factor was 1.6. Where two pairs' measurements differ by over 75%, it ordered them rightly 83% of the time. Through a layer of h-BN it was many orders of magnitude under the one measurement, whose transferred sheet may not have been in clean contact. We found no usable measurement for a conducting liner, a residue or a compound's join. As a second code, SIESTA with TBtrans repeated 88 of our smaller junctions in PBEsol, on the same structures and by the same formula. Of those, 53 had a liner or residue, and 81 were drawn at random. It gave no result on 2 more. It hadn't finished 2 more. Our DFT code's whole resistance differed from SIESTA's by a median 1.9%, and by at most 17%.", "adhesion": "Works of adhesion missed our lab check, on 12 similar pairs, nearly all with Cu. Clean cells at 0 K differed from the measurements, most of which were made hot, by 99% of their size on average (10 too high).", "our_tests_of_these_stacks": "In 12 stacks, longer leads with refined k-points moved the resistance by under 4%, but by 9% through graphene. In eight, denser k-points moved the work by under 1%. Relaxing 4 Å more of each lead moved the work by up to 3%, and the resistance by up to 4% in six joins and by 5, 9 and 21% through three crystalline films. In 12 joins drawn at random, a search of twice the effort from another seed found a form over 0.01 J/m² lower once, by 0.02 J/m². Another orientation can change both values far more.", "limits": "A real join is often rough, mixed or contaminated. A small repeat has no widely spaced misfit dislocations, and fixes the crystals' orientation and strain."}, "layers_in_r²SCAN": {"lower Cu": {"crystal": "fcc", "surface_cells": 16, "principal_strains_in_the_plane_percent": [-1.5, -1.5], "strain_along_the_normal_percent": 1.1}, "upper Ir": {"crystal": "fcc", "surface_cells": 13, "principal_strains_in_the_plane_percent": [1.6, 1.6], "strain_along_the_normal_percent": -0.8, "least_angle_between_its_closest_rows_and_those_of_the_crystal_below_deg": 14}, "atoms_added_to_the_lower_and_the_upper_lead's_perfect_face": [0, 0]}, "resistance": {"by_method": {"r²SCAN": {"specific_resistance_fOhm_m2": 0.579, "conductance_per_fOhm_m2": 0.7706, "perfect_crystal's_ballistic_conductance_per_fOhm_m2": {"lower Cu": 1.12, "upper Ir": 1.84}, "percent_of_channels_reflected": {"lower Cu": 31.0, "upper Ir": 58.2}, "percent_that_must_reflect_for_want_of_a_channel_at_the_same_wavevector_of_this_cell": {"lower Cu": 0.0, "upper Ir": 39.0}, "change_in_the_resistance_on_every_other_k_point_percent": 0.7}, "PBEsol": {"specific_resistance_fOhm_m2": 0.572, "conductance_per_fOhm_m2": 0.7767, "perfect_crystal's_ballistic_conductance_per_fOhm_m2": {"lower Cu": 1.12, "upper Ir": 1.87}, "percent_of_channels_reflected": {"lower Cu": 30.4, "upper Ir": 58.4}, "percent_that_must_reflect_for_want_of_a_channel_at_the_same_wavevector_of_this_cell": {"lower Cu": 0.0, "upper Ir": 40.0}, "change_in_the_resistance_on_every_other_k_point_percent": 0.4}, "LAK": {"specific_resistance_fOhm_m2": 0.604, "conductance_per_fOhm_m2": 0.7526, "perfect_crystal's_ballistic_conductance_per_fOhm_m2": {"lower Cu": 1.11, "upper Ir": 1.81}, "percent_of_channels_reflected": {"lower Cu": 32.4, "upper Ir": 58.5}, "percent_that_must_reflect_for_want_of_a_channel_at_the_same_wavevector_of_this_cell": {"lower Cu": 0.0, "upper Ir": 39.0}, "change_in_the_resistance_on_every_other_k_point_percent": 0.7}, "PBEsol+SOC": {"specific_resistance_fOhm_m2": 0.571, "conductance_per_fOhm_m2": 0.7675, "perfect_crystal's_ballistic_conductance_per_fOhm_m2": {"lower Cu": 1.12, "upper Ir": 1.76}, "percent_of_channels_reflected": {"lower Cu": 31.2, "upper Ir": 56.4}, "percent_that_must_reflect_for_want_of_a_channel_at_the_same_wavevector_of_this_cell": {"lower Cu": 0.0, "upper Ir": 37.0}, "change_in_the_resistance_on_every_other_k_point_percent": -1.5}}, "range_across_methods_as_percent_of_their_mean": 5.6, "what_it_adds_to_a_via_of_10_by_10_nm_in_r²SCAN_ohm": 5.79, "specific_resistance_if_the_join_scattered_every_electron_at_random_from_r²SCAN's_leads_fOhm_m2": 0.719}, "adhesion": {"lower Cu | upper Ir": {"work_of_adhesion_J_m2": {"r²SCAN": 3.55, "PBEsol": 3.73, "RPBE": 2.73}, "work_functions_of_the_parted_faces_in_r²SCAN_eV": {"lower half": 4.93, "upper half": 5.53}}}, "other_low_forms": [{"r²SCAN_energy_over_the_given_form_J_m2": 0.014, "r²SCAN_specific_resistance_fOhm_m2": 0.602}], "bonds_and_charges_in_r²SCAN": {"lower Cu | upper Ir": {"spacing_of_the_two_first_layers_A": 2.26, "their_ranges_of_heights_A": [0.26, 0.01], "pairs_of_the_two_materials": {"Cu-Ir": {"shortest_A": 2.46, "within_3.28_A": {"per_nm2": 52.4, "mean_A": 2.79}}}, "atoms_at_the_interface": {"lower Cu": {"Cu": {"atoms": 16, "mean_bader_charge_e": 0.09}}, "upper Ir": {"Ir": {"atoms": 13, "mean_bader_charge_e": -0.14}}}}, "the leads' deeper relaxed planes": {"lower Cu": {"Cu": {"atoms": 32, "mean_bader_charge_e": 0.0}}, "upper Ir": {"Ir": {"atoms": 26, "mean_bader_charge_e": 0.01}}}, "net_bader_charge_e_per_nm2": {"lower Cu": 1.7, "upper Ir": -1.7}}, "structure": {"about": "The relaxed slab. Its first 32 atoms and its next 26 are perfect crystal, which the lower and the upper lead continue.", "cell_A": [[9.9585, 0.0, 0.0], [-4.9792, 8.6243, 0.0], [0.0, 0.0, 33.0]], "atoms_A": [["Cu", 4.979, 2.875, 8.587], ["Cu", 3.734, 5.031, 8.587], ["Cu", 2.49, 7.187, 8.587], ["Cu", 6.224, 0.719, 8.587], ["Cu", 7.469, 2.875, 8.587], ["Cu", 6.224, 5.031, 8.587], ["Cu", 4.979, 7.187, 8.587], ["Cu", 8.714, 0.719, 8.587], ["Cu", 0.0, 2.875, 8.587], ["Cu", -1.245, 5.031, 8.587], ["Cu", -2.49, 7.187, 8.587], ["Cu", 1.245, 0.719, 8.587], ["Cu", 2.49, 2.875, 8.587], ["Cu", 1.245, 5.031, 8.587], ["Cu", 0.0, 7.187, 8.587], ["Cu", 3.734, 0.719, 8.587], ["Cu", 3.734, 3.593, 6.5], ["Cu", 2.49, 5.75, 6.5], ["Cu", 1.245, 7.906, 6.5], ["Cu", 4.979, 1.437, 6.5], ["Cu", 6.224, 3.593, 6.5], ["Cu", 4.979, 5.75, 6.5], ["Cu", 3.734, 7.906, 6.5], ["Cu", 7.469, 1.437, 6.5], ["Cu", -1.245, 3.593, 6.5], ["Cu", -2.49, 5.75, 6.5], ["Cu", -3.734, 7.906, 6.5], ["Cu", 0.0, 1.437, 6.5], ["Cu", 1.245, 3.593, 6.5], ["Cu", 0.0, 5.75, 6.5], ["Cu", -1.245, 7.906, 6.5], ["Cu", 2.49, 1.437, 6.5], ["Ir", -2.833, 6.96, 23.663], ["Ir", -0.152, 6.296, 23.663], ["Ir", 2.529, 5.633, 23.663], ["Ir", 5.21, 4.97, 23.663], ["Ir", -2.067, 4.306, 23.663], ["Ir", 0.614, 3.643, 23.663], ["Ir", 3.295, 2.979, 23.663], ["Ir", 5.976, 2.316, 23.663], ["Ir", 8.657, 1.653, 23.663], ["Ir", 1.38, 0.989, 23.663], ["Ir", 4.061, 0.326, 23.663], ["Ir", 1.763, 8.287, 23.663], ["Ir", 4.444, 7.623, 23.663], ["Ir", 5.593, 6.518, 25.865], ["Ir", -1.684, 5.854, 25.865], ["Ir", 0.997, 5.191, 25.865], ["Ir", 3.678, 4.527, 25.865], ["Ir", 6.359, 3.864, 25.865], ["Ir", -0.918, 3.2, 25.865], ["Ir", 1.763, 2.537, 25.865], ["Ir", 4.444, 1.874, 25.865], ["Ir", 7.125, 1.21, 25.865], ["Ir", -0.152, 0.547, 25.865], ["Ir", -2.45, 8.508, 25.865], ["Ir", 0.231, 7.844, 25.865], ["Ir", 2.912, 7.181, 25.865], ["Cu", 8.683, 0.567, 14.861], ["Cu", 7.468, 2.841, 14.942], ["Cu", 6.384, 5.035, 14.88], ["Cu", 5.103, 7.06, 14.801], ["Cu", 1.183, 0.612, 14.682], ["Cu", -0.086, 2.744, 14.86], ["Cu", -1.146, 5.059, 14.874], ["Cu", -2.36, 7.241, 14.708], ["Cu", 3.641, 0.857, 14.738], ["Cu", 2.319, 2.866, 14.835], ["Cu", 1.225, 5.051, 14.913], ["Cu", 0.041, 7.328, 14.855], ["Cu", 6.156, 0.8, 14.888], ["Cu", 4.925, 2.958, 14.896], ["Cu", 3.73, 5.001, 14.895], ["Cu", 2.527, 7.135, 14.902], ["Cu", 7.479, 1.434, 12.8], ["Cu", 6.227, 3.574, 12.804], ["Cu", 4.991, 5.689, 12.764], ["Cu", 3.761, 7.863, 12.766], ["Cu", -0.032, 1.423, 12.715], ["Cu", -1.263, 3.598, 12.796], ["Cu", -2.47, 5.737, 12.737], ["Cu", -3.722, 7.864, 12.668], ["Cu", 2.452, 1.445, 12.683], ["Cu", 1.194, 3.603, 12.771], ["Cu", 0.009, 5.782, 12.784], ["Cu", -1.209, 7.94, 12.692], ["Cu", 4.989, 1.456, 12.748], ["Cu", 3.704, 3.57, 12.787], ["Cu", 2.49, 5.732, 12.795], ["Cu", 1.285, 7.923, 12.785], ["Cu", 6.233, 2.152, 10.678], ["Cu", 4.975, 4.291, 10.681], ["Cu", 3.736, 6.453, 10.679], ["Cu", 7.482, -0.002, 10.682], ["Cu", -1.253, 2.162, 10.669], ["Cu", 7.463, 4.302, 10.676], ["Cu", 6.22, 6.444, 10.647], ["Cu", -0.003, -0.007, 10.648], ["Cu", 1.231, 2.164, 10.648], ["Cu", -0.01, 4.32, 10.682], ["Cu", -1.241, 6.466, 10.66], ["Cu", 2.492, -0.003, 10.632], ["Cu", 3.737, 2.153, 10.659], ["Cu", 2.482, 4.307, 10.685], ["Cu", 1.251, 6.469, 10.687], ["Cu", 5.0, 0.002, 10.656], ["Ir", 1.756, 8.28, 17.101], ["Ir", 4.404, 7.676, 17.101], ["Ir", -2.884, 6.94, 17.099], ["Ir", -0.171, 6.246, 17.104], ["Ir", 2.528, 5.642, 17.111], ["Ir", 5.187, 4.976, 17.101], ["Ir", -2.098, 4.298, 17.104], ["Ir", 0.646, 3.652, 17.1], ["Ir", 3.352, 2.976, 17.102], ["Ir", 5.995, 2.298, 17.106], ["Ir", 8.667, 1.696, 17.102], ["Ir", 1.409, 1.023, 17.101], ["Ir", 4.083, 0.274, 17.097], ["Ir", 0.238, 7.826, 19.274], ["Ir", 2.912, 7.181, 19.281], ["Ir", 5.57, 6.523, 19.265], ["Ir", -1.7, 5.856, 19.263], ["Ir", 1.0, 5.193, 19.284], ["Ir", 3.673, 4.524, 19.28], ["Ir", 6.346, 3.861, 19.277], ["Ir", -0.912, 3.216, 19.275], ["Ir", 1.777, 2.547, 19.268], ["Ir", 4.451, 1.85, 19.263], ["Ir", 7.138, 1.206, 19.276], ["Ir", -0.14, 0.563, 19.255], ["Ir", -2.451, 8.5, 19.237], ["Ir", -1.303, 7.403, 21.476], ["Ir", 1.382, 6.738, 21.489], ["Ir", 4.061, 6.073, 21.486], ["Ir", 6.739, 5.413, 21.478], ["Ir", -0.539, 4.753, 21.483], ["Ir", 2.146, 4.083, 21.488], ["Ir", 4.826, 3.414, 21.481], ["Ir", 7.509, 2.759, 21.478], ["Ir", 0.234, 2.096, 21.478], ["Ir", 2.912, 1.426, 21.475], ["Ir", 5.596, 0.765, 21.48], ["Ir", 8.282, 0.106, 21.481], ["Ir", -3.98, 8.066, 21.473]]}, "run_times": ["r²SCAN relaxation of a bulk crystal, in our DFT code, 2 runs (1 atoms): 6 s each on 8 vCPUs (AMD EPYC).", "r²SCAN relaxation of the bulk crystals on their common plane lattice, in our DFT code (1 atoms): 19 s on 16 vCPUs (AMD EPYC).", "search for the stack's forms with the learned potentials PET-MAD-XS and PET-MAD, 2 runs (145 atoms): 369 to 445 s each on 16 vCPUs (AMD EPYC).", "r²SCAN relaxation of the stack, in our DFT code, 6 runs (142 to 145 atoms): 372 to 2,048 s each on 32 vCPUs (AMD EPYC, Intel Xeon).", "r²SCAN single point of a strained bulk crystal, in our DFT code (1 atoms): 18 s on 16 vCPUs (AMD EPYC).", "r²SCAN single point, in our DFT code, 2 runs (145 atoms): 2,100 to 3,044 s each on 32 vCPUs (AMD EPYC).", "r²SCAN relaxation of one of the parted halves, in our DFT code, 2 runs (65 to 80 atoms): 139 to 177 s each on 16 vCPUs (AMD EPYC, Intel Xeon 6975P-C).", "r²SCAN single point, in our DFT code, 2 runs (65 to 80 atoms): 1,204 to 1,413 s each on 16 vCPUs (AMD EPYC).", "PBEsol relaxation of a bulk crystal, in our DFT code, 2 runs (1 atoms): 5 s each on 8 vCPUs (AMD EPYC).", "PBEsol single point, in our DFT code, 2 runs (65 to 80 atoms): 793 to 1,274 s each on 16 vCPUs (Intel Xeon 6975P-C).", "RPBE relaxation of a bulk crystal, in our DFT code, 2 runs (1 atoms): 5 s each on 8 vCPUs (AMD EPYC).", "RPBE single point, in our DFT code, in which at least one calculation stopped for want of memory: 577 s on 16 vCPUs (Intel Xeon).", "RPBE single point, in our DFT code (80 atoms): 31 s on one H100.", "RPBE single point, in our DFT code (65 atoms): 1,407 s on 16 vCPUs (Intel Xeon).", "PBEsol single point, in our DFT code (145 atoms): 800 s on 32 vCPUs (AMD EPYC).", "RPBE single point, in our DFT code (145 atoms): 3,474 s on 32 vCPUs (AMD EPYC 9755).", "r²SCAN transmission in our DFT code, in which at least one calculation stopped for want of memory, 2 runs (290 atoms): 830 to 1,769 s each on 32 vCPUs (AMD EPYC 9755, Intel Xeon).", "r²SCAN transmission in our DFT code, 2 runs (290 atoms): 3,503 to 4,258 s each on 32 vCPUs (AMD EPYC, Intel Xeon).", "PBEsol transmission in our DFT code (290 atoms): 6,777 s on 32 vCPUs (Intel Xeon).", "LAK transmission in our DFT code, in which at least one calculation stopped for want of memory (290 atoms): 1,043 s on 32 vCPUs (Intel Xeon).", "LAK transmission in our DFT code (290 atoms): 2,882 s on 32 vCPUs (AMD EPYC).", "PBEsol+SOC transmission in our DFT code (290 atoms): 972 s on one H100."]}